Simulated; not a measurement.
{"material": "Sn on AlAs(001)", "family": "semiconductors under one contact", "design": {"semiconductor": "AlAs", "face": "(001)", "contact": "Sn"}, "name": "Sn on AlAs(001)", "semiconductor": "AlAs", "semiconductor_face": "(001)", "contact": "Sn", "contact_structure": "white tin", "contact_space_group": "I4_1/amd", "spin": "none, so any magnetic order is left out", "terminating_element": null, "segregated_element": null, "method": "Periodic cells of alternating semiconductor and contact, each with two interfaces and its own orientation of the contact, which takes the strain. The learned potential PET-MAD chose each cell's endings and arrangement. Our DFT code then relaxed all but the semiconductor's middle in r²SCAN (PAW, 480 eV). A barrier joins r²SCAN's Fermi level to the bulk's HSE06 band edges through the electrostatic potential in that middle, with spin–orbit coupling in the valence edge. It and the interface energy are means of the cell's two interfaces. The interface energy is against the bulk semiconductor and the strained contact, whose strain energy is the learned potential's, at the chemical potentials given, which are in the middle of any range that is left free, and against the pure element for any added atoms. That with no reservoir has each cell at the potentials that favour it least, of those that the two crystals allow. A relaxation has settled once its forces are under 0.12 eV/Å and the next step promises under 0.03 eV, or once they are under 0.35 eV/Å and two steps have gained under 0.03 eV.", "check_against_measurements": {"summary": "The calculated electron barriers were compared with 84 published values, for cleanly laid metals and a few silicides on 16 semiconductors, and their difference between two semiconductors under one contact was 0.42 eV off (root mean square), or 0.38 eV without two partly finished cases. Diamond, SiC, GaN and ZnO were then set aside, as their barriers had been 0.6 to 1.2 eV off in separate checks of changing the contact, and on the other eleven it was 0.30 eV off, against 0.58 eV for predicting none, with barriers that were 0.16 eV too low on average, and nearly 0.4 eV on ZnS, ZnTe and CdTe. The difference between two contacts on one III–V crystal was worse than predicting none, and so was that between two nitrides or other such compounds on Si or Ge. On Ge, counting a later comparison, six of the seven contacts that were calculated under 0.35 eV measure 0.49 to 0.60. The ordered alloys, InAs, GaSb, AlSb, AlP, BP, BAs, BeTe, CdSe, the polar faces of CdS, compound contacts on any of these but Si and Ge, hole barriers, interface energies and the effect of changing the face are unchecked.", "properties": {"electron barrier": {"bar": "missed, with an error in a change of 0.42 eV, against a bar of 0.40 and 1.50 for predicting no change, once two partly finished cases are counted", "least_change_taken_as_resolved": "0.45 eV"}}, "failed": {"a barrier's change between two contacts on one III–V crystal": "an error in a change of 0.22 eV, against a bar of 0.40 and 0.17 for predicting no change", "a barrier's change between two nitrides or other such compounds on Si or Ge": "an error in a change of 0.36 eV, against a bar of 0.40 and 0.26 for predicting no change"}}, "notes": ["arsenic's chemical potential is against its layers as r²SCAN relaxed them, which lie much further apart than in grey arsenic", "every interface is clean and at 0 K; the search lets the outer 3 to 4 Å of each crystal mix, which for a reactive metal can take up most or all of the contact, as that may be only 11 Å thick", "the search is short and can miss the lowest arrangement, and the barriers have no image lowering or band bending", "the k-mesh is shifted to leave out the zone's centre, so states at a band's very edge aren't sampled; a negative barrier means that the Fermi level lies in the band, and its size is rough", "VASP supplied the band edges' small steps from the k-mesh to the true extrema, and the spin–orbit shift"], "caution": "Some of these results are doubtful; see the notes after them.", "electron_barrier_eV": 0.7, "hole_barrier_eV": 1.3, "hse06_band_gap_eV": 1.99, "interface_energy_J_per_m2": 0.53, "interface_energy_with_no_reservoir_J_per_m2": 0.84, "values_are": "means over the cells", "cells_without_a_result": 0, "barrier_standard_error_eV": 0.16, "barrier_standard_error_is": "from these cells' scatter", "chemical_potentials_against_the_elements_eV": {"Al": -0.63, "As": -0.63, "Sn": 0.0}, "cells": [{"contact_face": "(100)", "contact_strains_percent": [4.4, -1.2], "area_angstrom2": 96.7, "formula": "Al48As54Sn46", "electron_barrier_eV": 0.54, "hole_barrier_eV": 1.46, "interface_energy_J_per_m2": 0.51, "k_mesh": [4, 4, 1], "largest_force_eV_per_angstrom": 0.063, "relaxation_settled": true, "thickest_mixed_layer_angstrom": 0.0, "contact_atoms": 46, "contact_atoms_over_3.6_angstrom_from_the_semiconductors": 34, "structure_from_the_learned_potential": {"lattice_angstrom": [[4.014, 8.028, 0.0], [-8.028, 8.028, 0.0], [0.71, -2.701, 39.354]], "species": ["Sn", "Sn", "Sn", "Sn", "Sn", "Sn", "Sn", "Sn", "Sn", "Sn", "Sn", "Sn", "Sn", "Sn", "Sn", "Sn", "Sn", "Sn", "As", "As", "As", "As", "As", "As", "Al", "Al", "Al", "Al", "Al", "Al", "As", "As", "As", "As", "As", "As", "Al", "Al", "Al", "Al", "Al", "Al", "As", "As", "As", "As", "As", "As", "Al", "Al", "Al", "Al", "Al", "Al", "As", "As", "As", "As", "As", "As", "Al", "Al", "Al", "Al", "Al", "Al", "As", "As", "As", "As", "As", "As", "Al", "Al", "Al", "Al", "Al", "Al", "As", "As", "As", "As", "As", "As", "Al", "Al", "Al", "Al", "Al", "Al", "As", "As", "As", "As", "As", "As", "Al", "Al", "Al", "Al", "Al", "Al", "As", "As", "As", "As", "As", "As", "Al", "Al", "Al", "Al", "Al", "Al", "As", "As", "As", "As", "As", "As", "Sn", "Sn", "Sn", "Sn", "Sn", "Sn", "Sn", "Sn", "Sn", "Sn", "Sn", "Sn", "Sn", "Sn", "Sn", "Sn", "Sn", "Sn", "Sn", "Sn", "Sn", "Sn", "Sn", "Sn", "Sn", "Sn", "Sn", "Sn"], "cartesian_positions_angstrom": [[0.254, 10.273, -17.058], [-4.041, 5.355, -17.96], [-5.562, 10.318, -16.735], [1.113, 7.651, -15.85], [2.367, 5.265, -17.11], [-1.41, 5.99, -16.502], [-2.88, 14.274, -17.107], [-0.163, 0.966, -15.934], [-2.637, 10.18, -16.171], [-1.558, 3.516, -15.03], [-2.504, 7.849, -14.626], [-2.321, 12.594, -14.733], [-0.051, 8.006, -13.181], [-7.602, 8.001, -13.109], [-4.694, 7.961, -12.872], [-3.888, 4.06, -13.234], [0.526, 4.012, -13.04], [-4.538, 12.089, -12.968], [0.013, 10.055, -11.487], [0.021, 6.046, -11.39], [-4.038, 5.935, -11.322], [-4.056, 10.038, -11.34], [0.09, 1.994, -11.363], [-4.056, 14.08, -11.3], [-1.986, 10.024, -10.006], [-1.996, 6.023, -9.961], [-1.985, 2.022, -10.024], [-2.031, 13.959, -9.902], [1.98, 6.102, -9.896], [-6.01, 10.036, -9.859], [-2.003, 4.007, -8.571], [-1.995, 8.034, -8.566], [-2.02, 11.972, -8.512], [2.001, 8.101, -8.522], [2.0, 4.053, -8.517], [-6.013, 7.983, -8.525], [-4.004, 4.003, -7.107], [-0.01, 4.022, -7.096], [-4.003, 8.015, -7.103], [-4.028, 12.029, -7.076], [-0.006, 8.047, -7.095], [4.019, 8.033, -7.091], [0.001, 2.014, -5.688], [-0.005, 6.031, -5.694], [-0.0, 10.04, -5.681], [-4.008, 6.009, -5.696], [-4.016, 10.016, -5.686], [-4.014, 14.049, -5.688], [-2.007, 14.048, -4.257], [-6.021, 10.034, -4.257], [2.007, 6.021, -4.257], [-2.007, 2.007, -4.257], [-2.007, 6.021, -4.257], [-2.007, 10.034, -4.257], [-6.021, 8.028, -2.838], [2.007, 4.014, -2.838], [2.007, 8.028, -2.838], [-2.007, 4.014, -2.838], [-2.007, 8.028, -2.838], [-2.007, 12.041, -2.838], [-4.014, 4.014, -1.419], [-4.014, 8.028, -1.419], [-4.014, 12.041, -1.419], [0.0, 0.0, -1.419], [0.0, 4.014, -1.419], [0.0, 8.028, -1.419], [-4.014, 6.021, 0.0], [-4.014, 10.034, 0.0], [-4.014, 14.048, 0.0], [0.0, 2.007, 0.0], [0.0, 6.021, 0.0], [0.0, 10.034, 0.0], [2.007, 10.034, 1.419], [-2.007, 6.021, 1.419], [-2.007, 10.034, 1.419], [-6.021, 6.021, 1.419], [-6.021, 10.034, 1.419], [2.007, 6.021, 1.419], [-2.007, 4.014, 2.838], [-2.007, 8.028, 2.838], [-2.007, 12.041, 2.838], [-6.021, 8.028, 2.838], [2.007, 4.014, 2.838], [2.007, 8.028, 2.838], [0.0, 0.0, 4.257], [0.0, 4.014, 4.257], [0.0, 8.028, 4.257], [-4.014, 4.014, 4.257], [-4.014, 8.028, 4.257], [-4.014, 12.041, 4.257], [-0.004, 1.997, 5.687], [-0.007, 6.026, 5.686], [0.002, 10.029, 5.692], [-4.015, 6.024, 5.691], [-4.008, 10.029, 5.687], [-4.011, 14.056, 5.687], [-6.02, 10.017, 7.082], [2.004, 6.039, 7.081], [-2.003, 10.024, 7.1], [-6.022, 6.027, 7.1], [2.007, 10.03, 7.103], [-2.011, 6.034, 7.101], [-6.025, 12.04, 8.475], [-2.004, 12.037, 8.516], [-1.993, 4.021, 8.517], [-5.996, 8.029, 8.562], [1.986, 8.023, 8.561], [-2.015, 8.03, 8.573], [0.029, 4.054, 9.906], [-4.04, 11.985, 9.878], [0.012, 12.054, 9.91], [-4.011, 16.054, 9.933], [-4.005, 8.002, 10.02], [-0.019, 8.033, 10.0], [-0.024, 2.05, 11.307], [-3.981, 13.979, 11.278], [-3.931, 5.967, 11.423], [-4.029, 10.045, 11.414], [-0.02, 6.017, 11.413], [-0.024, 10.087, 11.372], [-6.114, 10.085, 13.098], [-2.002, 2.61, 13.006], [-2.006, 13.475, 12.975], [-1.953, 5.666, 13.282], [2.081, 6.035, 13.041], [-2.007, 10.457, 13.126], [-6.54, 7.684, 14.719], [2.527, 8.362, 14.775], [-1.711, 8.336, 15.241], [-4.347, 8.308, 16.576], [1.393, 4.124, 15.144], [-0.636, 13.52, 17.726], [0.642, 6.845, 16.589], [-0.591, 2.419, 16.691], [-1.527, 10.741, 17.121], [-1.691, 5.096, 17.491], [-4.479, 11.44, 16.952], [-3.55, 14.325, 17.243], [-4.854, 8.704, 19.619], [-5.525, 11.949, 19.641], [1.7, 7.031, 19.438], [1.031, 9.876, 18.537], [-4.14, 5.513, 20.594], [-1.396, 6.846, 20.255], [-2.038, 9.69, 19.819], [-3.334, 13.958, 20.364], [-7.782, 8.792, 19.043], [-0.453, 3.686, 19.882]]}, "structure_relaxed_in_r2scan": {"lattice_angstrom": [[4.014, 8.028, 0.0], [-8.028, 8.028, 0.0], [0.673, -2.851, 39.444]], "species": ["Sn", "Sn", "Sn", "Sn", "Sn", "Sn", "Sn", "Sn", "Sn", "Sn", "Sn", "Sn", "Sn", "Sn", "Sn", "Sn", "Sn", "Sn", "As", "As", "As", "As", "As", "As", "Al", "Al", "Al", "Al", "Al", "Al", "As", "As", "As", "As", "As", "As", "Al", "Al", "Al", "Al", "Al", "Al", "As", "As", "As", "As", "As", "As", "Al", "Al", "Al", "Al", "Al", "Al", "As", "As", "As", "As", "As", "As", "Al", "Al", "Al", "Al", "Al", "Al", "As", "As", "As", "As", "As", "As", "Al", "Al", "Al", "Al", "Al", "Al", "As", "As", "As", "As", "As", "As", "Al", "Al", "Al", "Al", "Al", "Al", "As", "As", "As", "As", "As", "As", "Al", "Al", "Al", "Al", "Al", "Al", "As", "As", "As", "As", "As", "As", "Al", "Al", "Al", "Al", "Al", "Al", "As", "As", "As", "As", "As", "As", "Sn", "Sn", "Sn", "Sn", "Sn", "Sn", "Sn", "Sn", "Sn", "Sn", "Sn", "Sn", "Sn", "Sn", "Sn", "Sn", "Sn", "Sn", "Sn", "Sn", "Sn", "Sn", "Sn", "Sn", "Sn", "Sn", "Sn", "Sn"], "cartesian_positions_angstrom": [[0.331, 10.276, -17.044], [-4.099, 5.424, -17.848], [-5.517, 10.391, -16.767], [1.155, 7.603, -15.916], [2.517, 5.285, -17.341], [-1.412, 6.023, -16.472], [-2.808, 14.45, -16.983], [-0.119, 1.026, -16.052], [-2.584, 10.234, -16.199], [-1.524, 3.523, -15.05], [-2.468, 7.91, -14.608], [-2.345, 12.648, -14.708], [0.005, 7.996, -13.172], [-7.659, 7.949, -13.132], [-4.712, 7.951, -12.898], [-3.898, 4.055, -13.236], [0.495, 3.99, -12.983], [-4.556, 12.06, -12.946], [0.007, 10.056, -11.463], [0.011, 6.04, -11.353], [-4.039, 5.933, -11.316], [-4.062, 10.011, -11.326], [0.064, 1.944, -11.34], [-4.056, 14.051, -11.264], [-1.991, 10.016, -10.0], [-2.01, 6.026, -9.955], [-2.001, 2.024, -10.011], [-2.025, 13.946, -9.901], [1.979, 6.082, -9.882], [-6.022, 10.021, -9.864], [-2.008, 4.01, -8.55], [-2.003, 8.031, -8.545], [-2.017, 11.964, -8.493], [1.995, 8.092, -8.505], [1.99, 4.036, -8.498], [-6.019, 7.973, -8.512], [-4.006, 3.999, -7.104], [-0.015, 4.015, -7.094], [-4.011, 8.014, -7.104], [-4.03, 12.026, -7.083], [-0.011, 8.042, -7.096], [4.014, 8.028, -7.095], [-0.0, 2.008, -5.676], [-0.005, 6.028, -5.682], [-0.001, 10.036, -5.67], [-4.009, 6.009, -5.684], [-4.017, 10.018, -5.676], [-4.015, 14.045, -5.678], [-2.007, 14.048, -4.257], [-6.021, 10.034, -4.257], [2.007, 6.021, -4.257], [-2.007, 2.007, -4.257], [-2.007, 6.021, -4.257], [-2.007, 10.034, -4.257], [-6.021, 8.028, -2.838], [2.007, 4.014, -2.838], [2.007, 8.028, -2.838], [-2.007, 4.014, -2.838], [-2.007, 8.028, -2.838], [-2.007, 12.041, -2.838], [-4.014, 4.014, -1.419], [-4.014, 8.028, -1.419], [-4.014, 12.041, -1.419], [0.0, 0.0, -1.419], [0.0, 4.014, -1.419], [0.0, 8.028, -1.419], [-4.014, 6.021, 0.0], [-4.014, 10.034, 0.0], [-4.014, 14.048, 0.0], [0.0, 2.007, 0.0], [0.0, 6.021, 0.0], [0.0, 10.034, 0.0], [2.007, 10.034, 1.419], [-2.007, 6.021, 1.419], [-2.007, 10.034, 1.419], [-6.021, 6.021, 1.419], [-6.021, 10.034, 1.419], [2.007, 6.021, 1.419], [-2.007, 4.014, 2.838], [-2.007, 8.028, 2.838], [-2.007, 12.041, 2.838], [-6.021, 8.028, 2.838], [2.007, 4.014, 2.838], [2.007, 8.028, 2.838], [0.0, 0.0, 4.257], [0.0, 4.014, 4.257], [0.0, 8.028, 4.257], [-4.014, 4.014, 4.257], [-4.014, 8.028, 4.257], [-4.014, 12.041, 4.257], [-0.006, 2.0, 5.676], [-0.007, 6.026, 5.673], [0.004, 10.031, 5.678], [-4.017, 6.024, 5.678], [-4.01, 10.032, 5.673], [-4.016, 14.056, 5.674], [-6.021, 10.022, 7.082], [2.001, 6.042, 7.086], [-2.004, 10.026, 7.095], [-6.026, 6.028, 7.096], [2.006, 10.033, 7.107], [-2.011, 6.029, 7.098], [-6.036, 12.045, 8.464], [-2.01, 12.039, 8.493], [-1.994, 4.023, 8.507], [-6.005, 8.034, 8.532], [1.981, 8.027, 8.545], [-2.019, 8.028, 8.538], [0.025, 4.056, 9.921], [-4.046, 11.996, 9.868], [0.002, 12.064, 9.905], [-4.012, 16.073, 9.923], [-4.011, 8.005, 9.99], [-0.031, 8.032, 9.984], [-0.022, 2.048, 11.306], [-3.964, 14.002, 11.242], [-3.931, 5.986, 11.387], [-4.028, 10.044, 11.367], [-0.059, 6.028, 11.395], [-0.036, 10.086, 11.334], [-6.083, 10.019, 13.086], [-2.024, 2.604, 12.99], [-2.0, 13.503, 12.96], [-1.986, 5.674, 13.294], [2.071, 6.068, 12.983], [-2.015, 10.48, 13.09], [-6.645, 7.667, 14.765], [2.437, 8.363, 14.803], [-1.651, 8.459, 15.303], [-4.381, 8.381, 16.479], [1.508, 4.122, 15.088], [-0.505, 13.512, 17.696], [0.572, 6.714, 16.536], [-0.509, 2.424, 16.583], [-1.429, 10.743, 17.206], [-1.624, 4.946, 17.555], [-4.424, 11.401, 16.962], [-3.434, 14.262, 17.323], [-4.76, 8.488, 19.543], [-5.569, 11.986, 19.617], [1.584, 7.085, 19.441], [1.07, 9.939, 18.736], [-4.142, 5.473, 20.636], [-1.428, 6.816, 20.347], [-2.05, 9.72, 19.916], [-3.576, 14.114, 20.376], [-7.701, 8.874, 18.997], [-0.45, 3.625, 20.027]]}}, {"contact_face": "(110)", "contact_strains_percent": [0.8, -3.5], "area_angstrom2": 64.4, "formula": "Al32As36Sn39", "electron_barrier_eV": 0.86, "hole_barrier_eV": 1.14, "interface_energy_J_per_m2": 0.55, "k_mesh": [4, 4, 1], "largest_force_eV_per_angstrom": 0.08, "relaxation_settled": true, "thickest_mixed_layer_angstrom": 0.0, "contact_atoms": 39, "contact_atoms_over_3.6_angstrom_from_the_semiconductors": 31, "structure_from_the_learned_potential": {"lattice_angstrom": [[-8.028, 0.0, 0.0], [-4.014, -8.028, 0.0], [3.273, 3.559, 41.464]], "species": ["Sn", "Sn", "Sn", "Sn", "Sn", "Sn", "Sn", "Sn", "Sn", "As", "As", "As", "As", "Al", "Al", "Al", "Al", "As", "As", "As", "As", "Al", "Al", "Al", "Al", "As", "As", "As", "As", "Al", "Al", "Al", "Al", "As", "As", "As", "As", "Al", "Al", "Al", "Al", "As", "As", "As", "As", "Al", "Al", "Al", "Al", "As", "As", "As", "As", "Al", "Al", "Al", "Al", "As", "As", "As", "As", "Al", "Al", "Al", "Al", "As", "As", "As", "As", "Al", "Al", "Al", "Al", "As", "As", "As", "As", "Sn", "Sn", "Sn", "Sn", "Sn", "Sn", "Sn", "Sn", "Sn", "Sn", "Sn", "Sn", "Sn", "Sn", "Sn", "Sn", "Sn", "Sn", "Sn", "Sn", "Sn", "Sn", "Sn", "Sn", "Sn", "Sn", "Sn", "Sn", "Sn", "Sn"], "cartesian_positions_angstrom": [[-2.122, -1.402, -15.471], [-6.198, -6.026, -15.407], [-6.131, -2.596, -15.473], [-10.007, -4.434, -14.907], [-10.002, -7.585, -14.912], [-3.638, 0.026, -13.082], [-7.645, -4.031, -13.081], [-4.436, -4.048, -13.125], [-4.43, -7.992, -13.128], [-4.016, -2.025, -11.394], [-8.026, -1.984, -11.394], [-7.981, -6.019, -11.319], [-4.061, -6.02, -11.353], [-6.021, -1.96, -9.968], [-10.042, -6.021, -9.979], [-2.007, -2.053, -9.971], [-6.014, -6.021, -9.879], [-10.036, -8.009, -8.534], [-2.008, -0.038, -8.533], [-10.036, -4.031, -8.535], [-6.022, -3.976, -8.533], [-0.004, -0.006, -7.098], [-4.018, -4.007, -7.098], [-4.011, -0.002, -7.099], [-8.026, -4.011, -7.099], [-4.017, -6.021, -5.69], [-8.025, -6.021, -5.688], [-8.028, -2.009, -5.682], [-4.014, -2.006, -5.682], [-6.021, -2.007, -4.257], [-2.007, -2.007, -4.257], [-6.021, -6.021, -4.257], [-10.034, -6.021, -4.257], [-10.034, -8.028, -2.838], [-6.021, -8.028, -2.838], [-6.021, -4.014, -2.838], [-2.007, -4.014, -2.838], [-4.014, -4.014, -1.419], [-8.028, -4.014, -1.419], [-4.014, -8.028, -1.419], [-4.014, 0.0, -1.419], [-4.014, -2.007, 0.0], [-8.028, -2.007, 0.0], [-4.014, -6.021, 0.0], [-8.028, -6.021, 0.0], [-10.034, -6.021, 1.419], [-6.021, -6.021, 1.419], [-6.021, -2.007, 1.419], [-2.007, -2.007, 1.419], [-2.007, -4.014, 2.838], [-6.021, -4.014, 2.838], [-6.021, 0.0, 2.838], [-2.007, 0.0, 2.838], [-8.028, -8.028, 4.257], [-4.014, -8.028, 4.257], [-4.014, -4.014, 4.257], [-8.028, -4.014, 4.257], [-8.028, -6.015, 5.686], [-4.013, -6.013, 5.685], [-4.015, -2.016, 5.685], [-8.027, -2.015, 5.685], [-6.021, -2.022, 7.098], [-2.008, -2.027, 7.095], [-10.036, -6.005, 7.1], [-6.02, -6.004, 7.096], [-6.024, -0.002, 8.493], [-6.021, -8.031, 8.483], [-10.026, -4.015, 8.577], [-6.023, -4.013, 8.574], [-8.035, -0.017, 9.89], [-8.024, -8.017, 9.885], [-4.012, -4.017, 9.995], [-8.022, -4.012, 10.017], [-4.006, -1.954, 11.34], [-4.024, -6.081, 11.343], [-8.018, -6.066, 11.373], [-8.042, -1.964, 11.388], [-5.996, -1.511, 13.071], [-6.004, -6.504, 13.108], [-2.036, -1.544, 13.123], [-10.048, -6.498, 13.074], [-5.634, -3.973, 14.81], [-2.559, -4.084, 14.856], [-8.135, -2.302, 15.792], [-8.07, -5.926, 15.769], [-4.063, -0.954, 15.879], [-4.051, -7.269, 15.836], [-10.322, -5.596, 17.75], [-6.278, -4.048, 17.822], [-2.279, -2.463, 17.862], [-6.236, -0.807, 17.87], [-6.197, -7.25, 17.849], [-4.348, -5.696, 19.958], [-8.414, -4.116, 19.952], [-4.43, -2.517, 19.946], [-8.442, -0.912, 19.923], [-4.383, 0.734, 19.895], [-10.546, -7.257, 22.031], [-6.519, -5.67, 22.035], [-2.548, -3.992, 22.036], [-6.582, -2.443, 22.064], [-2.588, -0.865, 22.026], [-0.69, 0.624, 24.037], [-8.733, -5.633, 24.012], [-4.728, -4.127, 24.161], [-8.632, -2.495, 24.245], [-4.717, -0.853, 24.172]]}, "structure_relaxed_in_r2scan": {"lattice_angstrom": [[-8.028, 0.0, 0.0], [-4.014, -8.028, 0.0], [3.183, 3.428, 41.487]], "species": ["Sn", "Sn", "Sn", "Sn", "Sn", "Sn", "Sn", "Sn", "Sn", "As", "As", "As", "As", "Al", "Al", "Al", "Al", "As", "As", "As", "As", "Al", "Al", "Al", "Al", "As", "As", "As", "As", "Al", "Al", "Al", "Al", "As", "As", "As", "As", "Al", "Al", "Al", "Al", "As", "As", "As", "As", "Al", "Al", "Al", "Al", "As", "As", "As", "As", "Al", "Al", "Al", "Al", "As", "As", "As", "As", "Al", "Al", "Al", "Al", "As", "As", "As", "As", "Al", "Al", "Al", "Al", "As", "As", "As", "As", "Sn", "Sn", "Sn", "Sn", "Sn", "Sn", "Sn", "Sn", "Sn", "Sn", "Sn", "Sn", "Sn", "Sn", "Sn", "Sn", "Sn", "Sn", "Sn", "Sn", "Sn", "Sn", "Sn", "Sn", "Sn", "Sn", "Sn", "Sn", "Sn", "Sn"], "cartesian_positions_angstrom": [[-2.076, -1.415, -15.517], [-6.18, -6.087, -15.413], [-6.148, -2.533, -15.459], [-9.977, -4.442, -14.94], [-10.014, -7.566, -14.964], [-3.614, 0.027, -13.096], [-7.582, -4.044, -13.076], [-4.448, -4.045, -13.127], [-4.415, -8.011, -13.15], [-4.025, -2.025, -11.396], [-8.039, -1.997, -11.388], [-8.004, -6.024, -11.306], [-4.064, -6.034, -11.353], [-6.029, -1.968, -9.971], [-10.053, -6.025, -9.969], [-2.017, -2.056, -9.971], [-6.024, -6.028, -9.888], [-10.041, -8.016, -8.523], [-2.013, -0.042, -8.525], [-10.045, -4.033, -8.522], [-6.024, -3.982, -8.527], [-0.009, -0.011, -7.102], [-4.024, -4.009, -7.099], [-4.015, -0.004, -7.102], [-8.029, -4.014, -7.106], [-4.018, -6.024, -5.684], [-8.026, -6.021, -5.682], [-8.029, -2.012, -5.676], [-4.015, -2.006, -5.675], [-6.021, -2.007, -4.257], [-2.007, -2.007, -4.257], [-6.021, -6.021, -4.257], [-10.034, -6.021, -4.257], [-10.034, -8.028, -2.838], [-6.021, -8.028, -2.838], [-6.021, -4.014, -2.838], [-2.007, -4.014, -2.838], [-4.014, -4.014, -1.419], [-8.028, -4.014, -1.419], [-4.014, -8.028, -1.419], [-4.014, 0.0, -1.419], [-4.014, -2.007, 0.0], [-8.028, -2.007, 0.0], [-4.014, -6.021, 0.0], [-8.028, -6.021, 0.0], [-10.034, -6.021, 1.419], [-6.021, -6.021, 1.419], [-6.021, -2.007, 1.419], [-2.007, -2.007, 1.419], [-2.007, -4.014, 2.838], [-6.021, -4.014, 2.838], [-6.021, 0.0, 2.838], [-2.007, 0.0, 2.838], [-8.028, -8.028, 4.257], [-4.014, -8.028, 4.257], [-4.014, -4.014, 4.257], [-8.028, -4.014, 4.257], [-8.021, -6.015, 5.68], [-4.008, -6.013, 5.679], [-4.008, -2.014, 5.678], [-8.021, -2.012, 5.679], [-6.012, -2.02, 7.102], [-2.0, -2.02, 7.101], [-10.027, -6.009, 7.103], [-6.012, -6.005, 7.104], [-6.008, -0.002, 8.492], [-6.007, -8.026, 8.487], [-10.012, -4.014, 8.557], [-6.013, -4.01, 8.564], [-8.015, -0.022, 9.904], [-8.01, -8.008, 9.903], [-3.992, -4.014, 9.981], [-8.014, -4.011, 10.013], [-3.962, -1.962, 11.332], [-3.988, -6.065, 11.328], [-8.02, -6.053, 11.384], [-8.014, -1.973, 11.393], [-5.945, -1.514, 13.065], [-5.968, -6.504, 13.077], [-2.004, -1.525, 13.14], [-10.052, -6.506, 13.117], [-5.66, -4.016, 14.787], [-2.587, -4.016, 14.956], [-8.062, -2.184, 15.795], [-8.058, -5.826, 15.759], [-4.089, -0.877, 15.812], [-4.021, -7.14, 15.821], [-10.286, -5.63, 17.798], [-6.31, -4.055, 17.846], [-2.325, -2.425, 17.768], [-6.222, -0.837, 17.908], [-6.194, -7.271, 17.826], [-4.353, -5.688, 19.932], [-8.44, -4.094, 19.971], [-4.426, -2.538, 19.904], [-8.452, -0.943, 19.919], [-4.414, 0.736, 19.893], [-10.592, -7.275, 22.036], [-6.561, -5.672, 22.014], [-2.584, -4.003, 22.033], [-6.57, -2.456, 22.167], [-2.647, -0.878, 21.99], [-0.778, 0.573, 24.019], [-8.767, -5.694, 23.977], [-4.755, -4.181, 24.116], [-8.675, -2.557, 24.259], [-4.752, -0.898, 24.206]]}}], "notes_on_the_results": {"notes": ["in cells 1 and 2 the two interfaces together are rich in the semiconductor's anions, as the search could choose among a face's endings and add atoms; a real contact with fewer to draw on could have another barrier", "the search could add or remove atoms at the chemical potentials given, as if from a reservoir, and the interface energy includes what that gained; had the two crystals been their only source, with pure elements left over, the same cells would give 0.84 J/m², or less if those elements reacted in turn", "in cells 1 and 2 the thin contact has sheared, changed its structure or lost its order, as most atoms in its middle have left its crystal's sites, and the interface energy includes what that gained"]}, "run_times": ["structure search with the learned potential PET-MAD, 2 runs (107 to 148 atoms): 518 to 751 s each on 16 vCPUs (AMD EPYC).", "r²SCAN relaxation in our DFT code, 2 runs (107 to 148 atoms): 99 to 323 s each on 16 vCPUs (AMD EPYC, Intel Xeon).", "r²SCAN single point in our DFT code (148 atoms): 576 s on 60 vCPUs (Intel Xeon).", "r²SCAN single point in our DFT code (107 atoms): 117 s on 16 vCPUs (AMD EPYC)."]}